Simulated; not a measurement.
{"formula": "Mn3TiP6Te2O24", "space_group": "R3", "property": "electric field gradients and quadrupole couplings", "method": {"name": "r²SCAN+U (U = 1.7 eV on Mn and 1.4 eV on Ti)", "program": "dft", "known_error": "In our tests on 74 crystals, none a known magnet or with a U, 83 quadrupole couplings lay typically 10% from the measured ones, but small ones can be far off, and in four salts with nearly degenerate d orbitals Fe's Mössbauer splittings were mostly 1.6 to 3 times too large."}, "notes": ["The gradients are for atoms at rest. Vzz is the tensor's principal value of largest size. A coupling is the size of eQVzz/h, for the isotope's tabulated quadrupole moment Q (Stone, IAEA, INDC(NDS)-0833, 2021). A site's number counts its element's sites in the structure's order.", "Spin–orbit coupling is left out, which can move the gradients at and beside Te. In our tests it moved some heavy elements' by next to nothing, and Bi's in Bi₂Se₃ by over half.", "The gradients are those of the magnetic state, whose order, uneven filling of the orbitals or slight distortion can give a site a gradient or an asymmetry that the structure's symmetry forbids. Where it makes a site's atoms differ, the largest is given. An NQR line leaves out the hyperfine field of that order, which would split it.", "The remaining notes are on the crystal's structure and ground state.", "In our tests on oxides of divalent Mn or Ni, the gap in r²SCAN with a U was mostly too narrow, by up to 1.8 eV.", "With spin–orbit coupling a gap in r²SCAN+U is usually too narrow, so it needn't be nearer the real one than the gap without.", "r²SCAN+U can choose the wrong magnetic order, or give one to a crystal that really has none."], "caution": "The crystal's structure or ground state is in some doubt; see the notes after the results.", "structure": {"cell": {"a": 8.795, "c": 21.819}, "sites": [["Mn", "3a", 0, 0, 0], ["Mn", "3a", 0, 0, 0.1808], ["Mn", "3a", 0, 0, 0.4913], ["Ti", "3a", 0, 0, 0.6821], ["P", "9b", 0.0264, 0.6681, 0.7417], ["P", "9b", 0.0396, 0.3716, 0.2451], ["Te", "3a", 0, 0, 0.3471], ["Te", "3a", 0, 0, 0.8566], ["O", "9b", 0.0089, 0.8393, 0.4091], ["O", "9b", 0.0266, 0.7935, 0.0169], ["O", "9b", 0.0126, 0.1894, 0.2552], ["O", "9b", 0.0218, 0.1958, 0.6322], ["O", "9b", 0.1194, 0.676, 0.8003], ["O", "9b", 0.1085, 0.4511, 0.1837], ["O", "9b", 0.1633, 0.6697, 0.4047], ["O", "9b", 0.1743, 0.4919, 0.5795]], "relaxed_in": "r²SCAN+U (U = 1.7 eV on Mn and 1.4 eV on Ti)", "starting_structure": "a calculated one from the Materials Project"}, "values": {"sites": {"Mn1": {"Vzz_1e21_V_per_m2": 11.0, "asymmetry": 0.0, "Vzz_axis": "along c", "isotope": "55Mn", "quadrupole_coupling_size_MHz": 87.7, "highest_NQR_line_MHz": 26.3}, "Mn2": {"Vzz_1e21_V_per_m2": 0.109, "asymmetry": 0.0, "Vzz_axis": "along c", "isotope": "55Mn", "quadrupole_coupling_size_MHz": 0.87, "highest_NQR_line_MHz": 0.261}, "Mn3": {"Vzz_1e21_V_per_m2": 6.53, "asymmetry": 0.0, "Vzz_axis": "along c", "isotope": "55Mn", "quadrupole_coupling_size_MHz": 52.1, "highest_NQR_line_MHz": 15.6}, "Ti": {"Vzz_1e21_V_per_m2": -0.33, "asymmetry": 0.0, "isotope": "49Ti", "quadrupole_coupling_size_MHz": 1.96, "highest_NQR_line_MHz": 0.42}, "P1": {"Vzz_1e21_V_per_m2": 5.45, "asymmetry": 0.66}, "P2": {"Vzz_1e21_V_per_m2": 6.91, "asymmetry": 0.57}, "Te1": {"Vzz_1e21_V_per_m2": -19.1, "asymmetry": 0.0}, "Te2": {"Vzz_1e21_V_per_m2": -34.1, "asymmetry": 0.0}, "O1": {"Vzz_1e21_V_per_m2": 12.5, "asymmetry": 0.63, "isotope": "17O", "quadrupole_coupling_size_MHz": 7.75, "highest_NQR_line_MHz": 2.18}, "O2": {"Vzz_1e21_V_per_m2": 8.06, "asymmetry": 0.29, "isotope": "17O", "quadrupole_coupling_size_MHz": 4.99, "highest_NQR_line_MHz": 1.47}, "O3": {"Vzz_1e21_V_per_m2": 8.36, "asymmetry": 0.58, "isotope": "17O", "quadrupole_coupling_size_MHz": 5.17, "highest_NQR_line_MHz": 1.47}, "O4": {"Vzz_1e21_V_per_m2": 10.2, "asymmetry": 0.12, "isotope": "17O", "quadrupole_coupling_size_MHz": 6.29, "highest_NQR_line_MHz": 1.88}, "O5": {"Vzz_1e21_V_per_m2": 9.3, "asymmetry": 0.18, "isotope": "17O", "quadrupole_coupling_size_MHz": 5.76, "highest_NQR_line_MHz": 1.72}, "O6": {"Vzz_1e21_V_per_m2": 8.28, "asymmetry": 0.34, "isotope": "17O", "quadrupole_coupling_size_MHz": 5.13, "highest_NQR_line_MHz": 1.5}, "O7": {"Vzz_1e21_V_per_m2": 9.16, "asymmetry": 0.36, "isotope": "17O", "quadrupole_coupling_size_MHz": 5.67, "highest_NQR_line_MHz": 1.66}, "O8": {"Vzz_1e21_V_per_m2": 13.9, "asymmetry": 0.53, "isotope": "17O", "quadrupole_coupling_size_MHz": 8.6, "highest_NQR_line_MHz": 2.46}}}, "ground_state": {"method": "r²SCAN+U", "program": "dft", "energy_above_hull_meV_per_atom": 103, "magnetic_order": "ferrimagnetic", "kind_of_order_is_decided_in_this_method": false}, "notes_on_the_results": {"notes": ["By Löwdin's projections, Mn1's d orbitals hold 5.21 electrons, and dxy + dx²−y² − (dxz + dyz)/2 − dz² is +0.06, with z along the axis of Vzz; Mn2's d orbitals hold 5.16 electrons, and dxy + dx²−y² − (dxz + dyz)/2 − dz² is 0.00, with z along the axis of Vzz; Mn3's d orbitals hold 5.20 electrons, and dxy + dx²−y² − (dxz + dyz)/2 − dz² is +0.03, with z along the axis of Vzz. These counts move charge from anions to cations, so they compare only between sites with like neighbours, and to about 0.03 electron. A positive imbalance makes Vzz more positive, but uneven p orbitals, which aren't counted, often outweigh it.", "The remaining notes are on the crystal's structure and ground state.", "The magnetic order is undecided, since the lowest states are too close to rank with confidence.", "The gap depends on the order: in r²SCAN+U and on the same k-points, another state, with opposed spins and no net moment, has a gap that is 0.09 eV narrower.", "The ground state's band edges weren't searched for again with spin–orbit coupling, so its gap with that may be too wide."]}, "run_times": {"this_property": ["r²SCAN+U single point with electric field gradients (36 atoms, 128 k-points, spin-polarised): 2.1 min on 16 vCPUs (Intel Xeon).", "r²SCAN+U single point (36 atoms, 128 k-points, spin-polarised): 2.5 min on 16 vCPUs (Intel Xeon).", "Together these used 73 vCPU-minutes."]}}